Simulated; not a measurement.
{"formula": "Sr4Fe4O11", "space_group": "Cmmm", "property": "vacancy", "of": {"defect": "O vacancy", "site": ["O", "2c", 0.5, 0, 0.5], "charge": 0}, "method": {"name": "r²SCAN+U (U = 2.5 eV on Fe) supercell, relaxed in a fixed cell", "program": "dft", "known_error": ""}, "notes": ["It is in an antiferromagnetic supercell of 76 atoms that repeats every 9.4 Å.", "With a U, the energy of elemental O has a shift that is fitted to measured formation enthalpies.", "In the compound the chemical potential of O is at most its element's, and wherever it is lower, the vacancy costs less by as much.", "Only the neutral defect was calculated, though in a crystal with a gap a charged one may cost less.", "An element's sites are numbered in the order in which the structure lists them.", "The remaining notes are on the crystal's structure and ground state.", "In our tests on oxides, the gap in r²SCAN with a U missed measured ones by 0.5 eV on average, and was about as often too wide as too narrow.", "r²SCAN+U can choose the wrong magnetic order, or give one to a crystal that really has none."], "values": {"formation_energy_with_its_atom_put_in_its_element_eV": 1.84, "element_as": "O₂'s fitted energy", "change_of_net_moment_muB": 0.0}, "structure": {"cell": {"a": 7.689, "b": 10.996, "c": 5.48}, "sites": [["Sr", "2a", 0, 0, 0], ["Sr", "2b", 0.5, 0, 0], ["Sr", "4j", 0, 0.2589, 0.5], ["Fe", "4e", 0.25, 0.25, 0], ["Fe", "4h", 0.2529, 0, 0.5], ["O", "2c", 0.5, 0, 0.5], ["O", "4i", 0, 0.271, 0], ["O", "16r", 0.2237, 0.1195, 0.2628]], "relaxed_in": "r²SCAN+U (U = 2.5 eV on Fe)", "starting_structure": "a measured one from the Crystallography Open Database"}, "ground_state": {"method": "r²SCAN+U", "program": "dft", "energy_above_hull_meV_per_atom": 0, "magnetic_order": "antiferromagnetic"}, "notes_on_the_results": {"notes": ["Of the sites that DFT relaxed, the cheapest is O1.", "Relaxing moves the nearest atoms: 2 Fe by 0.08 Å outwards.", "The crystal's gap in r²SCAN+U is 0.82 eV, and the vacancy leaves no level deep in it, and no free electrons or holes. Its filled levels lie in the valence band or near it, so any electrons that it frees lie that low, which doesn't rule out a deep donor.", "Taken as a simple anion's, the vacancy frees two electrons. A U can hold them on single atoms, so relaxations were started with them on chosen atoms, and with none chosen. In the lowest, they go mainly to 2 Fe at 1.9 Å from the empty site. The moment within those atoms' spheres is 2.7 μB, against 3.3 in the crystal. Every start ended in that state. Other placements may be lower.", "A learned potential (PET-OMat) gave DFT its first guesses, and found no other low minimum by pushing the atoms around this vacancy. Also relaxed: O3, 0.32 eV higher (its largest move is O's 0.36 Å and its highest filled level lies about 0.6 eV above the valence band); O2, 0.51 eV higher (its largest move is O's 0.26 Å and its highest filled level lies about 0.6 eV above the valence band)."]}, "run_times": {"this_property": ["The learned potential PET-OMat, relaxations of a supercell with a vacancy (75 atoms, 3 defect positions): 63 s on 16 vCPUs (AMD EPYC).", "r²SCAN+U relaxation in a fixed cell, 10 runs (16 k-points, spin-polarised): from 68 s (76 atoms, 4 steps) to 5.9 min (75 atoms, 13 steps) on 16 vCPUs (AMD EPYC), summing to 29 min.", "r²SCAN+U single point, 3 runs (spin-polarised): from 16 s (38 atoms, 32 k-points) to 2.1 min (75 atoms, 48 k-points) on 16 vCPUs (AMD EPYC), summing to 2.8 min.", "Together these used 8.8 vCPU-hours.", "Its runs, timed or not, include those on the perfect crystal, but not any shared ones behind its element's energy."]}}